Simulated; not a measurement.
{"material": "amorphous SiO₂/largely crystalline HfO₂ with an oxide layer of Sn", "family": "dipole layers between amorphous silica and largely crystalline hafnia", "design": {"dopant": "Sn", "codopant": null, "share": 50}, "added_cations_1e14_per_cm2": {"Sn": 7.26}, "method": "Learned potentials made this structure. NEP89 quenched the two films, and PET-MAD relaxed them, and then, with every mass set to 25 u, melted the middle of the stack at 5000 K, held it at 3200 K for 4.5 ps, cooled it to 1400 K in 9 ps and then to 100 K, and relaxed it. r²SCAN at 500 eV (PAW, Γ point, dipole correction) then relaxed it for up to 12 steps, towards 0.12 eV/Å. Atoms tagged 0 stayed where the potentials put them, and those tagged 2 moved as one body. The undoped stacks' and crystalline oxides' values were calculated beforehand in the DFT code, with the same PAW files. A threshold shift is the vacuum step of a blank, which is the same stack with a layer of HfO₂, less this stack's.", "check_against_measurements": "This method missed its check: for six elements, differences between mean shifts were 0.32 V off, where 0.25 was allowed and predicting no change gives 0.44. That supports a large change's direction, and not its size. The other quantities are unchecked. No measured shift was compared for Sn.", "limits": "There is no silicon channel, gate metal or fixed charge, and the layer was put at the interface by hand. The potentials have no explicit long-range electrostatics. PET-MAD's energies favour large dipoles more than r²SCAN's do, so it probably exaggerates differences between layers. The slab's free faces can set its gap. The melt's height is fixed by an assumed volume for each oxide, which the added thickness mostly repeats.", "note": "This is one small glass. Its step scatters from glass to glass by 0.6 to 1.2 V, depending on the layer, so only the mean of many is a prediction. A state's shares are as the DFT code divides it among the atoms, and another division would give other shares.", "zero_of_the_shifts": "The blank only adds HfO₂ to HfO₂, which should shift nothing, yet its vacuum step lies 0.26 ± 0.05 V from that of the stack with no layer, for an unknown cause. So the zero of these shifts is unsure by about that much, and those from the blank were mostly more negative than the measured ones. This layer's mean shift is negative from the blank and positive from the stack with no layer, so the calculation doesn't show which way it moves a threshold.", "threshold_shift_of_all_cells_V": {"mean": -0.005, "standard_error": 0.066, "cells": 121, "mean_from_the_stack_with_no_layer": 0.246}, "r2SCAN": {"vacuum_step_hafnia_less_silica_eV": -2.702, "slab_gap_eV": 2.357, "highest_filled_state_shares": {"O": 0.95, "Si": 0.04, "Hf": 0.0, "Sn": 0.01}, "lowest_empty_state_shares": {"O": 0.61, "Si": 0.02, "Hf": 0.04, "Sn": 0.34}, "threshold_shift_V": 0.844, "largest_force_left_eV_per_angstrom": 0.095, "dopants": {"Sn": {"effective_coordination_number": 4.55, "oxygen_bond_angstrom": 1.998, "share_of_its_oxygens_on_Si": 0.5, "share_of_its_oxygens_on_Hf": 0.43}}, "Si_O_Si_bridges": 39, "oxygens_on_one_Si": 18, "O_O_bonds": 0}, "structure_from_the_learned_potentials": {"cell_angstrom": [10.5, 10.5, 29.0], "elements": "O O Si O Si O O O O O Si Si O O O O O O O Si O O Si O O O O O Si O O O O Si O Si O Si O O Si O O O Si O O O Si O Si Si Si Si Si O O O O O O O O O Si Si Si Si O Si O Si Hf O O O Hf Hf O O O O O O Hf Hf O O O O O O O O O O O O O O O Hf Hf O O Hf Hf O O Hf Hf O O O Hf O O Hf Hf Hf O Hf O O O O O Hf O O Hf Hf O Hf O O O O Hf Hf O O Hf Hf O O O O O O Sn Sn O Sn O O O Sn O O O Sn O Sn Sn Sn O O", "tags": "000100110111100000111011001101010000010101100100101111111100111110000000112212212121222121111221222222112111122221221122112121122211211112121112111111111111111111111111", "positions_angstrom": [[3.497, 2.172, 6.155], [4.709, 10.22, 8.482], [0.591, 2.062, 8.517], [7.472, 2.603, 9.36], [2.102, 1.363, 6.165], [1.678, 7.81, 5.057], [0.544, 2.43, 10.045], [2.868, 0.968, 10.006], [9.574, 1.588, 8.173], [8.781, 0.523, 10.414], [6.893, 4.079, 9.679], [10.407, 3.944, 16.761], [5.521, 4.176, 10.509], [1.025, 2.388, 5.5], [9.637, 4.157, 6.248], [4.038, 8.484, 5.709], [7.383, 0.137, 8.124], [5.687, 0.768, 6.315], [4.732, 7.643, 10.786], [4.231, 4.427, 11.408], [0.04, 5.902, 9.85], [10.448, 8.305, 8.79], [4.37, 1.021, 9.472], [7.882, 4.919, 10.689], [1.365, 6.654, 7.438], [8.922, 6.267, 7.868], [8.304, 7.393, 10.093], [2.316, 7.776, 9.712], [2.509, 8.99, 5.815], [8.796, 0.554, 13.099], [2.26, 10.498, 5.29], [9.799, 8.989, 11.774], [4.19, 7.248, 8.086], [8.236, 1.189, 8.992], [9.948, 6.637, 5.522], [6.011, 10.142, 7.456], [7.526, 5.428, 5.828], [3.745, 7.034, 9.686], [5.747, 3.474, 6.23], [5.704, 9.502, 12.306], [4.978, 2.168, 6.769], [6.048, 1.346, 13.429], [1.117, 3.825, 12.321], [4.911, 2.234, 8.412], [9.001, 5.64, 6.376], [6.747, 6.972, 12.188], [5.216, 6.1, 6.19], [1.629, 1.094, 7.713], [5.122, 0.527, 12.396], [0.963, 3.523, 7.877], [5.435, 7.927, 12.244], [9.556, 6.989, 9.149], [3.036, 0.685, 14.677], [10.213, 7.787, 12.77], [8.002, 6.404, 11.348], [3.277, 5.535, 10.437], [4.694, 7.614, 13.675], [2.889, 4.998, 18.136], [6.573, 4.87, 8.282], [2.074, 9.091, 7.368], [6.785, 9.231, 15.026], [5.266, 1.024, 10.85], [0.627, 0.665, 12.077], [2.884, 2.274, 14.911], [9.62, 0.126, 11.777], [6.244, 4.941, 6.676], [4.938, 7.596, 6.718], [1.471, 7.997, 8.363], [6.199, 8.6, 6.99], [1.042, 6.544, 5.838], [1.518, 5.007, 5.555], [0.704, 3.779, 6.274], [9.882, 8.895, 19.713], [4.743, 7.062, 16.325], [6.399, 6.493, 22.128], [9.899, 3.97, 21.938], [6.52, 3.408, 19.888], [8.149, 5.378, 22.42], [8.145, 9.257, 23.874], [8.14, 7.796, 20.21], [6.399, 3.968, 21.936], [8.191, 4.989, 20.278], [2.899, 6.492, 22.129], [0.876, 2.61, 16.9], [4.648, 5.378, 22.42], [1.147, 0.13, 22.406], [8.152, 6.818, 23.94], [3.123, 2.368, 18.043], [9.898, 1.249, 22.12], [8.079, 10.196, 19.561], [8.896, 0.044, 16.025], [10.358, 10.019, 17.966], [7.133, 1.856, 16.051], [4.646, 9.258, 23.878], [4.649, 6.817, 23.943], [6.912, 4.575, 18.036], [6.396, 9.221, 21.924], [4.647, 4.004, 23.889], [9.899, 6.495, 22.118], [4.646, 1.562, 23.934], [9.899, 9.224, 21.922], [6.399, 7.967, 23.51], [1.167, 6.542, 18.004], [4.734, 10.328, 20.27], [2.899, 9.218, 21.924], [9.882, 3.487, 19.946], [1.162, 1.09, 18.481], [1.188, 4.995, 20.291], [5.803, 9.806, 17.902], [1.148, 5.378, 22.419], [9.899, 7.966, 23.505], [1.149, 4.004, 23.891], [1.148, 1.561, 23.937], [4.622, 2.516, 20.073], [2.899, 7.967, 23.511], [2.898, 1.245, 22.118], [8.161, 2.526, 20.445], [4.626, 1.017, 18.648], [9.899, 2.711, 23.518], [6.398, 2.711, 23.516], [4.516, 4.396, 15.944], [0.157, 9.354, 15.782], [8.147, 4.004, 23.892], [1.23, 2.485, 19.922], [2.897, 3.968, 21.935], [6.854, 5.285, 14.875], [1.079, 7.778, 19.788], [4.647, 0.129, 22.404], [1.144, 6.817, 23.94], [6.398, 1.245, 22.122], [8.212, 0.802, 17.825], [2.885, 3.791, 19.826], [8.148, 1.562, 23.938], [2.807, 8.903, 19.815], [9.655, 7.322, 18.185], [2.972, 7.53, 18.27], [4.617, 7.795, 20.018], [1.147, 9.257, 23.876], [4.557, 6.382, 18.486], [8.148, 0.132, 22.405], [1.633, 10.424, 15.044], [4.693, 5.079, 20.105], [6.383, 8.838, 19.769], [2.898, 2.711, 23.514], [6.496, 1.86, 18.471], [10.009, 8.29, 14.28], [10.003, 4.682, 18.207], [1.043, 10.331, 20.258], [3.582, 0.498, 13.102], [9.623, 1.975, 18.472], [1.077, 5.494, 11.421], [5.212, 8.975, 16.086], [4.452, 5.099, 12.837], [7.086, 3.833, 16.129], [1.086, 7.834, 16.583], [1.197, 7.137, 12.498], [6.452, 7.239, 18.363], [4.987, 5.855, 14.588], [2.845, 10.358, 18.406], [3.523, 3.031, 11.571], [9.279, 6.455, 12.374], [8.131, 6.242, 18.769], [9.082, 3.819, 15.91], [7.499, 0.501, 14.511], [1.84, 2.046, 11.423], [2.733, 3.574, 16.389], [1.118, 4.967, 16.259], [4.149, 0.098, 15.753]]}, "structure_after_r2SCAN": {"cell_angstrom": [10.5, 10.5, 29.0], "elements": "O O Si O Si O O O O O Si Si O O O O O O O Si O O Si O O O O O Si O O O O Si O Si O Si O O Si O O O Si O O O Si O Si Si Si Si Si O O O O O O O O O Si Si Si Si O Si O Si Hf O O O Hf Hf O O O O O O Hf Hf O O O O O O O O O O O O O O O Hf Hf O O Hf Hf O O Hf Hf O O O Hf O O Hf Hf Hf O Hf O O O O O Hf O O Hf Hf O Hf O O O O Hf Hf O O Hf Hf O O O O O O Sn Sn O Sn O O O Sn O O O Sn O Sn Sn Sn O O", "tags": "000100110111100000111011001101010000010101100100101111111100111110000000112212212121222121111221222222112111122221221122112121122211211112121112111111111111111111111111", "positions_angstrom": [[3.497, 2.172, 6.155], [4.709, 10.22, 8.482], [0.591, 2.062, 8.517], [7.456, 2.574, 9.36], [2.102, 1.363, 6.165], [1.678, 7.81, 5.057], [0.572, 2.45, 10.049], [2.932, 0.931, 9.991], [9.574, 1.588, 8.173], [8.838, 0.474, 10.362], [6.926, 4.063, 9.652], [10.824, 3.878, 16.212], [5.605, 4.251, 10.547], [1.025, 2.388, 5.5], [9.637, 4.157, 6.248], [4.038, 8.484, 5.709], [7.383, 0.137, 8.124], [5.687, 0.768, 6.315], [4.737, 7.6, 10.741], [4.224, 4.434, 11.298], [0.072, 5.874, 9.811], [10.448, 8.305, 8.79], [4.411, 1.022, 9.438], [8.0, 4.822, 10.628], [1.365, 6.654, 7.438], [8.922, 6.267, 7.868], [8.321, 7.337, 10.09], [2.319, 7.785, 9.711], [2.509, 8.99, 5.815], [9.181, 0.688, 12.969], [2.26, 10.498, 5.29], [9.83, 8.91, 11.684], [4.19, 7.248, 8.086], [8.236, 1.189, 8.992], [9.948, 6.637, 5.522], [6.011, 10.142, 7.456], [7.526, 5.428, 5.828], [3.729, 7.024, 9.646], [5.747, 3.474, 6.23], [6.059, 9.428, 12.003], [4.978, 2.168, 6.769], [6.32, 1.213, 13.258], [1.212, 3.76, 12.324], [4.911, 2.234, 8.412], [9.001, 5.64, 6.376], [6.746, 6.775, 12.097], [5.216, 6.1, 6.19], [1.629, 1.094, 7.713], [5.404, 0.415, 12.208], [0.963, 3.523, 7.877], [5.582, 7.911, 12.086], [9.579, 6.974, 9.133], [3.386, 0.548, 14.426], [10.28, 7.698, 12.65], [8.069, 6.292, 11.296], [3.274, 5.495, 10.314], [4.904, 7.686, 13.577], [3.304, 4.827, 17.669], [6.573, 4.87, 8.282], [2.074, 9.091, 7.368], [7.143, 9.046, 14.589], [5.419, 1.036, 10.727], [0.875, 0.424, 11.814], [3.291, 2.152, 14.501], [9.802, 0.05, 11.618], [6.244, 4.941, 6.676], [4.938, 7.596, 6.718], [1.471, 7.997, 8.363], [6.199, 8.6, 6.99], [1.042, 6.544, 5.838], [1.518, 5.007, 5.555], [0.704, 3.779, 6.274], [10.314, 8.742, 19.259], [5.164, 6.895, 15.996], [6.828, 6.32, 21.624], [10.328, 3.797, 21.434], [6.895, 3.276, 19.379], [8.578, 5.205, 21.916], [8.574, 9.084, 23.37], [8.585, 7.631, 19.718], [6.828, 3.796, 21.432], [8.627, 4.851, 19.777], [3.327, 6.319, 21.625], [1.27, 2.54, 16.405], [5.077, 5.206, 21.916], [1.576, -0.043, 21.902], [8.581, 6.645, 23.436], [3.495, 2.189, 17.546], [10.327, 1.076, 21.616], [8.496, 10.075, 19.206], [9.162, -0.153, 15.796], [10.828, 9.851, 17.561], [7.611, 1.811, 15.684], [5.075, 9.085, 23.374], [5.078, 6.644, 23.439], [7.354, 4.444, 17.539], [6.825, 9.048, 21.42], [5.076, 3.831, 23.385], [10.328, 6.322, 21.614], [5.075, 1.389, 23.43], [10.328, 9.051, 21.418], [6.828, 7.794, 23.006], [1.588, 6.389, 17.534], [5.153, 10.164, 19.772], [3.327, 9.046, 21.42], [10.307, 3.352, 19.431], [1.591, 0.971, 17.984], [1.603, 4.842, 19.791], [6.223, 9.632, 17.436], [1.576, 5.205, 21.915], [10.328, 7.793, 23.001], [1.578, 3.831, 23.387], [1.577, 1.388, 23.432], [4.996, 2.346, 19.571], [3.327, 7.794, 23.007], [3.326, 1.072, 21.614], [8.562, 2.39, 19.868], [5.005, 0.828, 18.131], [10.327, 2.538, 23.014], [6.827, 2.538, 23.012], [4.966, 4.236, 15.569], [0.51, 9.214, 15.536], [8.576, 3.831, 23.388], [1.656, 2.332, 19.449], [3.326, 3.795, 21.431], [7.18, 5.159, 14.321], [1.478, 7.616, 19.32], [5.076, -0.044, 21.9], [1.572, 6.644, 23.436], [6.827, 1.072, 21.618], [8.564, 0.732, 17.503], [3.3, 3.603, 19.34], [8.577, 1.389, 23.434], [3.219, 8.741, 19.34], [10.072, 7.207, 17.659], [3.385, 7.346, 17.852], [5.052, 7.636, 19.565], [1.576, 9.084, 23.372], [4.992, 6.228, 18.062], [8.577, -0.041, 21.901], [1.97, 10.368, 14.868], [5.14, 4.892, 19.635], [6.808, 8.678, 19.293], [3.327, 2.538, 23.01], [6.836, 1.724, 18.007], [10.102, 8.196, 14.154], [10.432, 4.569, 17.696], [1.476, 10.18, 19.789], [3.895, 0.221, 12.897], [10.101, 1.819, 18.007], [1.118, 5.389, 11.345], [5.548, 8.802, 15.607], [4.272, 5.17, 12.725], [7.501, 3.76, 15.612], [1.573, 7.692, 16.125], [1.257, 7.055, 12.37], [6.886, 7.066, 17.93], [5.311, 5.774, 14.258], [3.241, 10.181, 17.945], [3.603, 2.999, 11.444], [9.324, 6.375, 12.328], [8.58, 6.098, 18.266], [9.488, 3.835, 15.37], [7.827, 0.36, 14.26], [1.919, 2.008, 11.359], [3.142, 3.477, 15.946], [1.559, 4.889, 15.749], [4.52, -0.004, 15.512]]}, "run_times": ["melt and quench of 2 cells with the learned potential PET-MAD, 64 runs (168 atoms): 2,210 to 6,397 s each on 4 vCPUs (AMD EPYC, Intel Xeon).", "r²SCAN relaxation, 126 runs (168 atoms): 108 to 1,826 s each on 16 vCPUs (AMD EPYC, Intel Xeon).", "HSE06 single point, 4 runs (168 atoms): 455 to 894 s each on 16 vCPUs (AMD EPYC, Intel Xeon)."]}